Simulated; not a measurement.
{"formula": "ZnCo2O4", "space_group": "Fd-3m", "property": "relaxed structure and ground state", "method": {"name": "revPBE+D3", "program": "dft", "in_general": "The crystal is relaxed with density functional theory in a plane-wave PAW code, using revPBE+D3, with spin. That is revPBE, a GGA functional, with the D3(BJ) correction for dispersion forces. DFT starts from a learned potential's guess (PET-MAD or PET-OMat) where that lies near the starting structure, and from the starting structure too where the guess goes far. A few collinear magnetic orders are tried wherever a moment survives, and the relaxation keeps the starting symmetry unless such an order lowers it. All this is at 0 K, for perfectly ordered crystals, without zero-point energy, spin–orbit coupling or a Hubbard U."}, "structure": {"origin_choice": 2, "cell": {"a": 8.112}, "sites": [["Zn", "8a", 0.125, 0.125, 0.125], ["Co", "16d", 0.5, 0.5, 0.5], ["O", "32e", 0.2643, 0.2643, 0.2643]], "relaxed_in": "revPBE+D3", "starting_structure": "a calculated one from the Materials Project", "before_relaxation": {"space_group": "Fd-3m", "origin_choice": 2, "cell": {"a": 8.067}, "sites": [["Zn", "8a", 0.125, 0.125, 0.125], ["Co", "16d", 0.5, 0.5, 0.5], ["O", "32e", 0.2641, 0.2641, 0.2641]]}}, "values": {"volume_Å3_per_atom": 9.53, "density_g_per_cm3": 6.15, "formation_energy_eV_per_atom": -1.117, "band_gap_eV": 0.82, "least_direct_gap_eV": 0.82, "magnetic_order": "none"}, "notes_on_the_results": {"notes": ["Relaxed ZnCo₂O₄: space group Fd-3m, 14 atoms in the primitive cell, 9.53 Å³ per atom, 6.15 g/cm³", "Neighbours: Zn has 4 O at 1.96 Å [ZnO₄ tetrahedron]. Co has 6 O at 1.92 Å [CoO₆ octahedron, angles 83 to 97°]. O has 3 Co at 1.92 Å and 1 Zn at 1.96 Å. The shortest Co–Co distance is 2.87 Å, Zn–Co 3.36 Å and Zn–Zn 3.51 Å.", "Formation energy: −1.117 eV per atom, from hcp Zn (space group P6_3/mmc), ferromagnetic hcp Co (space group P6_3/mmc) and O₂ molecules.", "Magnetism: no moments. No lower state came from starting with parallel or opposed spins.", "Band gap (revPBE+D3): 0.82 eV, direct, at a point near k = (0.92, 0, 0). Here k is in the reciprocal axes of the conventional cell."]}, "run_times": {"this_calculation": ["revPBE+D3 single point, 10 runs: from 3 s (14 atoms, 5×5×5 k-mesh, light settings) to 30 s (28 atoms, 64 k-points, spin-polarised, light settings) on 4 vCPUs, summing to 96 s.", "revPBE+D3 relaxation (14 atoms, 5×5×5 k-mesh, 5 steps): 5 s on 4 vCPUs (AMD EPYC).", "revPBE+D3 single point with band energies, 3 runs (14 atoms, 6×6×6 k-mesh): from 4 s (bands at 21 k-points) to 5 s (bands at 24 k-points) on 4 vCPUs (AMD EPYC), summing to 14 s.", "s-dftd3, D3 dispersion energies at several volumes (14 atoms): 2 s on 4 vCPUs (AMD EPYC).", "Together these used 7.8 vCPU-minutes."]}}